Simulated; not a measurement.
{"formula": "CaLaAuIn", "space_group": "F-43m", "property": "Bader charges", "method": {"name": "r²SCAN, with Bader's analysis of the density", "program": "our DFT code", "known_error": "In our tests on over 100 crystals, our DFT code's and VASP's mean charges of an element differed by 0.01 e in the median, and by about 0.3 e at most, in perchlorates, where our DFT code's match a calculation with all the electrons."}, "notes": ["A Bader charge is not an oxidation state: in a salt it's usually smaller, and in an alloy it also counts how the atoms share the space.", "Our own script averages the atoms' charges, and gives any maximum of the density on a bond between two like atoms of a non-metal or metalloid to those atoms.", "Electrons between the atoms, as in an electride, count as an atom's unless the density has a maximum there.", "The values leave out spin–orbit coupling."], "structure": {"cell": {"a": 7.61}, "sites": [["Ca", "4a", 0, 0, 0], ["La", "4b", 0.5, 0.5, 0.5], ["Au", "4c", 0.25, 0.25, 0.25], ["In", "4d", 0.75, 0.75, 0.75]], "relaxed_in": "r²SCAN", "starting_structure": "a calculated one from the Alexandria database"}, "values": {"mean_charges_e": {"Ca": 1.37, "La": 1.38, "Au": -1.53, "In": -1.22}, "mean_basin_volumes_Å3": {"Ca": 14.8, "La": 24.4, "Au": 35.2, "In": 35.7}}, "ground_state": {"method": "r²SCAN", "program": "our DFT code", "energy_above_hull_meV_per_atom": 51, "magnetic_order": "none"}, "run_times": {"this_property": ["Our DFT code, r²SCAN single point with Bader charges (4 atoms, 2,000 k-points): 16 s on 4 vCPUs (AMD EPYC)."]}}